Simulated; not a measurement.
{"step": "AlH3(N(CH3)3)* → AlH3* + N(CH3)3*", "face": "θ-CuAl₂(101)", "about": "Part of a network of reactions for the thermal atomic layer deposition of CuAl2 on itself. The slab was cut from the crystal at rev-vdW-DF2's lattice (a = 6.044, c = 4.870 Å), and is 6.3 Å thick, with its lowest 42% of atoms held and Al and Cu outermost. In rev-vdW-DF2 its surface energy is 20% above that of the lowest face that was tried, (001), at chemical potentials midway between those of the film's equilibria with its two neighbouring solids. In rev-vdW-DF2's tests of this slab with Cl, CO and an adatom, a finer k-mesh than the energies' moved an energy of adsorption by up to 0.03 eV (2.5%), a wider cell (where the site was the same) by 0.01 eV (1.1%), and more held layers by 0.11 eV (10.4%), where the percentages are of those energies' mean size. By rev-vdW-DF2's static energies this ending would take up more Al even at the film's Al-poor limit, so a lone fragment here binds to a face that would probably be partly covered. The film is taken to be this form of the crystal, though it may grow in another, or be amorphous.", "method": "Plane-wave PAW DFT in our DFT code. rev-vdW-DF2 made the structures and vibrations, from starts that learned potentials proposed, and r²SCAN+rVV10, optB88-vdW and RPBE are single points on those structures. optB88-vdW is close kin to rev-vdW-DF2, so their agreement shows little, and RPBE has no dispersion, so it binds large fragments too weakly. A star marks what is adsorbed. Each fragment is alone in its cell on a clean face, where a film that grows is crowded and rough. Energies are electronic, with no zero-point energy unless they say so. The slab is Al48Cu24, with its lowest 30 atoms held, in a cell of 1.41 nm² by 25 Å, with a dipole correction. Its k-mesh is 2×2 shifted for structures and 3×3 shifted for energies, which are extrapolated from a Gaussian smearing of 0.2 eV. Each energy had a search for lower electronic states. rev-vdW-DF2's also tested for a magnet, and the other methods have spin only where it found one. Wavenumbers are with the slab held still, so by the reduced mass the stretch of a bond to one of its atoms is too low, by up to about half where that atom is much the lighter. Reactants and products are each at their lowest found, and apart, from runs that aren't among those timed here. For a metal complex that any cycle doses, a whole silane, H2, O2, O3 and N2O, that is only among the forms in which it lands from the gas. Free molecules and solids were relaxed in rev-vdW-DF2 too, in cells and meshes of their own, and each method has one cutoff for them and the slab. Atoms count as bonded within 1.22 times the sum of their covalent radii plus 0.1 Å, and hollows of different stacking aren't told apart.", "search": "The learned potential PET-MAD began 18 scans and 40 guesses with the bonds half made, and refined the lowest, which it also tried at 24 other places. Another learned potential climbed from 32 copies of the lowest tops. A second search began from a low pose of AlH3(N(CH3)3)* that DFT had relaxed, and DFT also tried pulling that apart. DFT tried 2 of the lowest paths, and a lower one may exist. Moves between sites and conformers are taken to be faster than the step. One calculator jumped between all these structures, which is the likely cause of any warning on its trajectory's energy.", "known_errors": ["Against 15 barriers of small molecules on Ru, Rh, Ir and NiAl, derived from measurements (three are those of functionals that match molecular beams, one of them RPBE), the mean absolute error was 0.41 eV (46% of the mean size) in rev-vdW-DF2, 0.50 (55%) in r²SCAN+rVV10, 0.35 (39%) in optB88-vdW and 0.16 (18%) in RPBE. On average rev-vdW-DF2 put the 7 from the gas 0.56 eV (77%) too low, the 5 splittings on the surface 0.29 eV (31%) too low and the 3 recombinations 0.28 eV (22%) too high. In rev-vdW-DF2, 29 differences between them of over 0.2 eV (0.87 on average) were 58% off, and 86% had the right sign. So rev-vdW-DF2 missed our pass mark (0.2 eV and 25%, with differences under 50% off and 85% right in sign). RPBE met it. Trends between faces are barely tested. No measured case had a halogen, a precursor or a large ligand, or was on Mo or a silicide.", "In all 26 whole reactions that were checked against tabulated enthalpies (of metal halides, carbonyls and RuO₄), all four methods put the way from the gaseous precursor to the film too far uphill, by a mean 1.6 to 1.9 eV a molecule (47% to 57% of the mean size). Their spread doesn't show this error, and how it's shared among the steps is unknown.", "A random 162 steps were searched again on PET-MAD alone, about three times as hard and from another seed. In rev-vdW-DF2 its top was over 0.1 eV lower (about 14% of a typical barrier) in 24, and that much higher in 11. Only 10 of the lower ones were converged saddles that lead to the products, and those were at most 0.5 eV lower.", "As a test of the program alone, VASP made r²SCAN+rVV10 single points on the same structures for 1099 steps of smaller fragments without spin. Its barriers differed from our DFT code's by a mean 0.004 eV (0.6% of their mean size), and by at most 0.03."], "outcome": "The top is a saddle that was converged on DFT's forces, with a negative curvature along its mode. DFT relaxations from its two sides gave the structures before and after it. Those could stop at 0.05 eV/Å, so either may be a shelf and no true minimum.", "top_above_the_reactants_eV": {"rev-vdW-DF2": 0.65, "r²SCAN+rVV10": 0.8, "optB88-vdW": 0.62, "RPBE": 0.51, "range": "0.29 eV, 45% of their mean size (0.18 eV without RPBE)"}, "top_above_the_free_molecule_eV": {"rev-vdW-DF2": -0.53, "r²SCAN+rVV10": -0.6, "optB88-vdW": -0.54, "RPBE": 0.22, "range": "0.82 eV, 174% of their mean size (0.07 eV without RPBE)", "signs": "differ, but only by RPBE's"}, "reaction_energy_eV": {"rev-vdW-DF2": -0.05, "r²SCAN+rVV10": -0.08, "optB88-vdW": -0.05, "RPBE": -0.02, "range": "0.06 eV, of values near zero (0.03 eV without RPBE)", "signs": "too near zero to tell"}, "rates": {"about": "By transition-state theory, at kT/h over the highest in free energy of the top and the two sides, with no tunnelling, diffusion or count of equivalent paths. Where two fragments meet, a constant is per site, and is to be multiplied by both coverages. The adsorbate's atoms vibrate harmonically on a rigid slab, with imaginary modes and those under 50 cm⁻¹ raised to that, which understates the entropy of what is loosely bound.", "°C": [200, 300, 400], "forward": {"rev-vdW-DF2_zero_point_change_to_the_top_eV": -0.07, "rev-vdW-DF2_prefactor_over_the_top_at_300_°C_per_s": "2.0e+13", "log10_rate_constant_per_s": {"rev-vdW-DF2": [7.0, 8.2, 9.0], "r²SCAN+rVV10": [5.4, 6.9, 7.9], "optB88-vdW": [7.3, 8.4, 9.2], "RPBE": [8.5, 9.4, 10.0], "range": [3.1, 2.5, 2.1], "range_without_RPBE": [1.9, 1.5, 1.3]}}, "backward": {"rev-vdW-DF2_zero_point_change_to_the_top_eV": -0.04, "rev-vdW-DF2_prefactor_over_the_top_at_300_°C_per_s": "1.4e+13", "log10_rate_constant_per_s": {"rev-vdW-DF2": [6.0, 7.3, 8.2], "r²SCAN+rVV10": [4.2, 5.8, 6.9], "optB88-vdW": [6.4, 7.6, 8.4], "RPBE": [7.8, 8.8, 9.5], "range": [3.6, 3.0, 2.6], "range_without_RPBE": [2.2, 1.8, 1.5]}}, "from_the_gas": {"about": "Of an ideal gas that is trapped at every collision, and then either leaves or takes this step, on 15 sites a nm².", "collisions_per_site_and_s_at_10_Pa": [8600.0, 7800.0, 7200.0], "log10_chance_per_collision": {"rev-vdW-DF2": [0.0, -0.1, -0.2], "r²SCAN+rVV10": [0.0, 0.0, -0.1], "optB88-vdW": [0.0, -0.1, -0.2], "RPBE": [-6.3, -5.8, -5.5], "range": [6.3, 5.8, 5.4], "range_without_RPBE": [0.0, 0.1, 0.1]}}}, "in_rev-vdW-DF2": {"apart": {"AlH3(N(CH3)3)*": "Al to 3 Al and 1 Cu; H to 1 Al (×2); H to 2 Al", "AlH3*": "Al to 2 Al and 1 Cu; H to 1 Al (×2)", "N(CH3)3*": "N to 1 Al"}, "along_the_path": {"before": {"eV_against_the_top_on_the_structures_mesh": -0.34, "parting_Al1–N6_Å": 2.16, "bonded": "Al to 1 Al and 1 Cu; H to 1 Al (×2)"}, "top": {"eV_against_the_top_on_the_structures_mesh": 0.0, "parting_Al1–N6_Å": 3.19, "bonded": "Al to 1 Al and 1 Cu; H to 1 Al (×2)"}, "after": {"eV_against_the_top_on_the_structures_mesh": -0.46, "parting_Al1–N6_Å": 3.65, "bonded": "Al to 2 Al and 1 Cu; N to 1 Al; H to 1 Al (×2)"}}, "at_the_top": {"bonds_to_the_slab_Å": {"Al1–Cu(s)": [2.43], "Al1–Al(s)": [2.71], "H15–Al(s)": [1.76], "H16–Al(s)": [1.81]}, "own_bonds_Å": {"C2–N6": 1.46, "N6–C7": 1.46, "N6–C11": 1.46, "Al1–H15": 1.74, "Al1–H16": 1.71, "Al1–H17": 1.59}, "bader_charge_e": -0.38, "bader_charges_e": {"Al1": 1.99, "C2": 0.32, "N6": -0.97, "C7": 0.32, "C11": 0.31}, "work_function_eV": {"clean": 4.6, "with_it": 4.28}, "d_band_centre_of_the_bonded_atoms_when_clean_eV": -3.3, "largest_move_of_a_slab_atom_Å": 0.47, "wavenumbers_cm-1": "50i 45 49 68 82 112 154 173 248 258 280 293 386 410 417 420 436 527 625 775 815 1017 1019 1033 1045 1080 1081 1170 1247 1250 1340 1385 1388 1420 1424 1427 1429 1447 1451 1454 1532 1859 2824 2840 2848 2939 2963 2976 2988 3016 3028", "structure_Å": "Al1 0.00 0.00 1.63; C2 2.82 1.65 3.35; H3 3.45 1.66 2.45; H4 3.39 2.12 4.18; H5 2.60 0.61 3.61; N6 1.57 2.37 3.08; C7 0.69 2.34 4.24; H8 -0.27 2.83 3.99; H9 1.13 2.87 5.11; H10 0.48 1.30 4.53; C11 1.86 3.76 2.71; H12 0.92 4.29 2.48; H13 2.50 3.79 1.82; H14 2.38 4.30 3.53; H15 -1.51 -0.80 1.29; H16 -0.79 1.52 1.63; H17 0.41 -0.55 3.06; Cu(s) 1.43 0.25 -0.32; Al(s) -0.04 2.29 0.16; Al(s) -2.64 -1.19 0.01"}}, "doubts": ["Some of these results are doubtful; see the notes after them."], "notes_on_the_results": {"doubts": ["AlH3(N(CH3)3)* is 0.15 eV higher in rev-vdW-DF2 in the lowest pose found with no bond past the usual limit.", "On PET-MAD the molecule broke as it landed in 16 of 112 tries, so it probably also has a faster way to split than this one."]}, "run_times": ["a search for a fragment's poses with the learned potential PET-MAD (89 atoms): 1,087 s on 16 vCPUs (AMD EPYC).", "a search for a step's saddles with the learned potential PET-MAD, 2 runs (89 atoms): 1,094 to 3,078 s each on 16 vCPUs (Intel Xeon).", "rev-vdW-DF2 search for a saddle and its ends in our DFT code, with the learned potential PET-MAD choosing the steps, 3 runs (89 atoms): 442 to 1,219 s each on 16 vCPUs (AMD EPYC, Intel Xeon).", "rev-vdW-DF2 relaxation of a slab in our DFT code (72 atoms): 53 s on 16 vCPUs (Intel Xeon).", "rev-vdW-DF2 single point on a slab in our DFT code, with a search for lower electronic states, 3 runs (72 to 89 atoms): 18 to 349 s each on 16 vCPUs (AMD EPYC, Intel Xeon).", "r²SCAN+rVV10 single point on a slab in our DFT code, with a search for lower electronic states, 2 runs (72 to 89 atoms): 120 to 322 s each on 16 vCPUs (AMD EPYC, Intel Xeon).", "optB88-vdW single point on a slab in our DFT code, with a search for lower electronic states, 2 runs (72 to 89 atoms): 32 to 66 s each on 16 vCPUs (Intel Xeon).", "RPBE single point on a slab in our DFT code, with a search for lower electronic states, 2 runs (72 to 89 atoms): 27 to 90 s each on 16 vCPUs (AMD EPYC, Intel Xeon).", "searches for saddles and their ends with a learned potential, and not DFT (89 atoms): 30 s on one shared H100.", "rev-vdW-DF2 force constants of an adsorbate by finite differences in our DFT code, 3 runs (89 atoms): 488 to 1,716 s each on 16 vCPUs (AMD EPYC, Intel Xeon)."]}